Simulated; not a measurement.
{"formula": "TiTaB4", "space_group": "Immm", "property": "relaxed structure and formation energy", "method": {"name": "r²SCAN", "program": "dft", "known_error": "On alloys and other crystals with few anions or none in our tests, it missed measured formation enthalpies by 0.05 eV per atom and volumes by 1.5% on average. Its competing phases and elements may have used any of our builds. Put on one zero, their energies agreed within 0.13 meV per atom in nine of ten, but about one magnetic run in fifty ended in another state."}, "notes": ["A learned potential took the relaxation's first steps, and DFT finished it. No distortion of lower symmetry was looked for, except any that an order of spins or orbitals brings, so the crystal may be unstable against one.", "The values with spin–orbit coupling rest on a further run, with no atom moved. All the others leave it out.", "The hull is built from a list of measured and predicted phases of these elements, in the same method. Most of those were relaxed by a learned potential and then loosely by DFT, which in a few left the potential's cell as it was.", "In our tests the cohesive energies of 22 transition metals missed by 0.4 eV per atom on average, and a compound carries its elements' errors in proportion.", "The states at the Fermi level are averaged over about 0.1 eV.", "The formation energy is relative to ω-Ti (lower in r²SCAN than its usual form), bcc Ta and α-rhombohedral B."], "structure": {"cell": {"a": 3.061, "b": 5.303, "c": 6.515}, "sites": [["Ti", "2a", 0, 0, 0], ["Ta", "2c", 0.5, 0.5, 0], ["B", "8l", 0, 0.3335, 0.2523]], "relaxed_in": "r²SCAN", "before_relaxation": {"source": "a calculated one from the Alexandria database", "space_group": "Immm", "cell": {"a": 3.071, "b": 5.319, "c": 6.553}, "sites": [["Ti", "2a", 0, 0, 0], ["Ta", "2c", 0.5, 0.5, 0], ["B", "8l", 0, 0.3337, 0.2526]]}}, "values": {"formation_energy_eV_per_atom": -0.938, "energy_above_hull_meV_per_atom": 4, "cohesive_energy_eV_per_atom": 7.17, "band_gap_eV": 0.0, "states_at_fermi_level_per_eV_per_atom": 0.23, "unenhanced_sommerfeld_coefficient_mJ_per_K2_per_mol_of_atoms": 0.54, "density_g_per_cm3": 8.54, "volume_Å3_per_atom": 8.81, "magnetic_order": "none", "formation_energy_with_spin_orbit_eV_per_atom": -0.935, "band_gap_with_spin_orbit_eV": 0.0, "states_at_fermi_level_with_spin_orbit_per_eV_per_atom": 0.23, "dimensions_of_bonding": 3, "is_polar": false, "nearest_neighbours_Å": {"B–B": 1.77, "Ta–B": 2.39, "Ti–B": 2.39}, "neighbours": {"Ti": "12 B (8 at 2.39 and 4 at 2.41 Å), 2 Ti at 3.06 Å and 6 Ta (4 at 3.06 and 2 at 3.26 Å)", "Ta": "12 B (4 at 2.39 and 8 at 2.41 Å), 2 Ta at 3.06 Å and 6 Ti (4 at 3.06 and 2 at 3.26 Å)", "B": "3 B at 1.77 Å, 3 Ti (2 at 2.39 and 1 at 2.41 Å) and 3 Ta (1 at 2.39 and 2 at 2.41 Å)"}, "lowest_mixture_of_other_formulas": [{"formula": "Ti2TaB6", "space_group": "P6/mmm", "share_of_atoms": 0.75, "formation_energy_eV_per_atom": -1.007, "structure_is_from": "Alexandria"}, {"formula": "Ta5B12", "space_group": "R-3m", "share_of_atoms": 0.177, "formation_energy_eV_per_atom": -0.711, "structure_is_from": "our own calculations"}, {"formula": "Ta3B4", "space_group": "Immm", "share_of_atoms": 0.073, "formation_energy_eV_per_atom": -0.827, "structure_is_from": "the Materials Project"}], "energy_above_that_mixture_meV_per_atom": 4}, "notes_on_the_results": {"notes": ["Another structure of this formula, one from the Materials Project in space group P6/mmm, lies 7 meV per atom above the crystal.", "The relaxed crystal is itself among the listed phases, one from Alexandria.", "No lower state came from starting with parallel or opposed spins."]}, "run_times": {"relaxation_and_ground_state": ["The learned potential PET-MAD, first guess at the structure, which DFT may not use (6 atoms): 12 s on 4 vCPUs (AMD EPYC).", "r²SCAN single point, 8 runs: from 7 s (6 atoms, 192 k-points, spin-polarised) to 14 s (12 atoms, 288 k-points, spin-polarised, light settings) on 4 vCPUs (AMD EPYC), summing to 73 s.", "r²SCAN single point, 3 runs (12 atoms, spin-polarised, light settings): from 7 s (288 k-points) to 10 s (384 k-points) on 16 vCPUs (AMD EPYC), summing to 26 s.", "r²SCAN relaxation (6 atoms, 720 k-points, 6 steps): 10 s on 4 vCPUs (AMD EPYC).", "r²SCAN relaxation (6 atoms, 1,728 k-points, 5 steps): 10 s on 16 vCPUs (AMD EPYC).", "r²SCAN single point with band energies (6 atoms, 864 k-points, bands at 645 k-points): 5 s on 16 vCPUs (AMD EPYC).", "r²SCAN single point with density of states (6 atoms, 360 k-points, 2,880-point k-mesh for the density of states): 12 s on 4 vCPUs (AMD EPYC).", "r²SCAN+SOC single point with density of states (6 atoms, 360 k-points, 2,880-point k-mesh for the density of states): 11 s on 16 vCPUs (AMD EPYC).", "Together these used 21 vCPU-minutes."]}}